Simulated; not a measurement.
{"formula": "ScBO3", "space_group": "R-3c", "property": "point defect", "of": {"defect": "interstitial Sc"}, "method": {"name": "r²SCAN supercell at one k-point, searched from several starting structures in PBEsol, relaxed in VASP, given its energies by single points in our DFT code, corrected for its size, and set against HSE06's band edges", "program": "VASP 6.6.1 for the supercells' structures, with our DFT code for their energies, our DFT code for the band edges and the permittivity, and pydefect 0.10.1 for the correction", "known_error": "This sort of defect wasn't checked systematically, but donors' levels deeper than 0.1 eV were 0.4 eV from measured ones on average, and anion vacancies' 0.6 eV; formation energies were 0.5 eV off for Schottky and Frenkel pairs, nearly all in halides, and a like calculation of neutral oxygen vacancies was 0.8 eV off. All those tests but the oxygen vacancies' had VASP's energies for the supercells, and not our DFT code's. The cells weren't relaxed again in our DFT code, which would usually change the energies only slightly. A capture's relaxation and emission peak are more sensitive to that."}, "notes": ["Charges from +3 to −1 were calculated, in a supercell of 80 atoms whose images lie 9.5 Å apart. There, at one mean-value k-point, away from Γ, VASP relaxed 13 defect structures with PBEsol, and then, with r²SCAN, the best at each charge that the defect held. A relaxation stops, often at its first step in the second functional, once it is predicted to gain under 4 meV more in the first or 8 meV in the second, and that gain is counted. One that runs out of steps may have up to 50 meV left. The size correction (after Kumagai and Oba) uses a static permittivity of 12.6 to 13.4 by axis.", "Where Sc has a partly filled d or f shell, its levels are less sure, since r²SCAN misplaces such a shell.", "The remaining notes are on the crystal's structure and ground state.", "The gap in r²SCAN is typically 20 to 30% too narrow, by our tests."], "caution": "Some of these results are doubtful; see the notes after them.", "values": {"host_band_gap_eV": 6.3, "stable_charges": null, "transition_levels": [{"charges": "+3/+2", "above_valence_band_eV": 4.37, "below_conduction_band_eV": 1.93}, {"charges": "+2/+1", "above_valence_band_eV": null, "below_conduction_band_eV": null}, {"charges": "+1/0", "above_valence_band_eV": null, "below_conduction_band_eV": null}, {"charges": "0/-1", "above_valence_band_eV": 5.57, "below_conduction_band_eV": 0.72}], "formation_energy_with_fermi_level_at_valence_band_top_eV": {"+3": -7.7, "+2": -3.33, "+1": null, "0": 7.82, "-1": 13.39}, "formation_energy_with_fermi_level_in_mid_gap_eV": 1.75, "growth_for_these_energies": {"favours_the_defect": "most", "chemical_potentials_from_elements_at_0_K_eV": {"Sc": -3.07}, "in_equilibrium_with": ["solid Sc₂O₃ from the Materials Project", "solid B₆O from the Materials Project"]}, "opposite_growth": {"chemical_potentials_from_elements_at_0_K_eV": {"Sc": -8.22}, "in_equilibrium_with": ["O₂ gas at 1000 K and 1 bar", "solid Sc₃B₅O₁₂ from the Materials Project"], "adds_to_formation_energy_eV": 5.14}, "unpaired_electrons": {"+3": 0, "+2": 1, "+1": 0, "0": 1, "-1": 2}, "capture_of_a_carrier": {"charge_before": 2, "captures": "hole", "zero_phonon_line_eV": 4.37, "relaxation_energy_eV": 1.09, "mean_phonon_energy_meV": 76, "huang_rhys_factor": 14.3, "classical_barrier_to_nonradiative_capture_eV": 2.46, "emission_peak_if_radiative_eV": 3.28, "emission_width_at_300_K_eV": 0.72}}, "structure": {"cell": {"a": 4.763, "c": 15.302}, "sites": [["Sc", "6b", 0, 0, 0], ["B", "6a", 0, 0, 0.25], ["O", "18e", 0.2893, 0, 0.25]], "relaxed_in": "r²SCAN", "starting_structure": "a measured one from the Crystallography Open Database"}, "ground_state": {"method": "r²SCAN", "program": "our DFT code", "energy_above_hull_meV_per_atom": 0, "magnetic_order": "none"}, "notes_on_the_results": {"notes": ["Aligned by the mean electrostatic potential, HSE06's valence-band top lies 0.82 eV below r²SCAN's, and its conduction-band bottom 0.64 eV above r²SCAN's, whose gap is 4.84 eV with the supercell's settings. Unless it is said below, a deep level stays put while those edges move, so its depth changes by that edge's shift.", "The formation energies and levels are from single points in our DFT code with r²SCAN, at the same k-point, on the structures that VASP relaxed: the perfect cell's and the defect's at charges of +3, +2, +1, 0 and −1. The elements' energies are our DFT code's too, as the chemical potentials are. The structures, the spins, the orbitals that decide which states count and the relaxation that follows a capture are VASP's. So are r²SCAN's own gap and band edges above, and the energy by which the perfect crystal traps a carrier, which therefore compares only roughly with the energies here.", "At a charge of +3, it has 6 O at 1.90 to 2.19 Å, and one B atom has moved 1.5 Å away from it. At a charge of +2, with one unpaired electron and 89% of the atoms' spin on two Sc, it has 6 O at 1.94 to 2.18 Å, and one B atom has moved 1.5 Å away from it. At a charge of 0, with one unpaired electron and 80% of the atoms' spin on three Sc, it has 1 B at 2.03 Å, 6 O at 2.11 to 2.19 Å and 4 Sc at 2.63 to 2.93 Å. At a charge of −1, with two unpaired electrons and 72% of the atoms' spin on four Sc, it has 1 B at 2.14 Å, 6 O at 2.15 Å and 4 Sc at 2.72 to 2.82 Å, and one B atom has moved 0.8 Å away from it.", "From its element at 0 K, whatever else that would form, it costs 3.07 eV less.", "At a charge of +2 the defect can capture a hole from the valence-band top, which frees 4.37 eV. The atoms then move, by 2.0 amu^½ Å in mass-weighted distance, and give 1.09 eV to phonons, so the emission peaks at 3.28 eV. Of that relaxation, 0.42 eV is the correction for the cell's size, mostly for the ions' polarisation beyond it. The motion and its forces are only those within the cell. By the forces that set off that motion, the phonons' mean energy is 76 meV, and so the Huang–Rhys factor is 14. That makes the band 0.68 eV wide at half its height in the cold, and 0.72 eV at 300 K. The two states' parabolas cross 2.5 eV up, which is the classical barrier to capture without light. Any error in HSE06's gap passes into these energies. Stiff modes rule the phonons' mean energy, so the Huang–Rhys factor is a lower bound. The hole is taken from its band's edge, though by this method it first traps itself in this crystal, by 0.74 eV, which would lower the zero-phonon line by as much. In our tests in GaN, this method's emission peaks were 0.15 to 0.9 eV too low.", "The closed shell at a charge of +1 came out unstable beside a stable open one, from whose structure it wasn't started. So a lower form or spin of it may have been missed, and its energy and levels aren't settled.", "These numbers aren't settled, and are only for information. The charges that came out stable are +3, +2, 0 and −1. With the Fermi level at the valence-band top, the formation energy came out at 2.56 eV at a charge of +1. Counted from the valence-band top, the runs put the level (+2/0) at 5.57 eV.", "O₂ is taken as no richer than at 1000 K and 1 bar, and all else is at 0 K. With the Fermi level less than 2.57 eV above the valence-band top its energy is below zero, so it would form until it had pushed the Fermi level back.", "The size correction reaches 1.7 eV, so the energy at a charge of +3 is less sure. Its structure at a charge of +1 isn't described here, and may differ by bonds that are broken or made. Each charge's spin was chosen in PBEsol, at a k-point that splits degenerate levels, so a higher one may be the true one. Only its likeliest places were calculated, so a lower one may have been missed. Only the nearest neighbours are listed, so longer bonds may be left out. HSE06 often makes so wide a gap too narrow, by a few tenths of an eV or, in the widest, by over 2 eV, so levels may lie further from one edge or both than is given, and one just inside the true gap may be missed. The edges' error also passes into the formation energies of charged states, and of those with a shallow or localised carrier."]}, "run_times": {"this_property": ["Our DFT code, r²SCAN single point, 7 runs: from 5 s (10 atoms, 108 k-points) to 2.3 min (81 atoms, 1 k-point, spin-polarised) on 4 vCPUs, summing to 8.3 min.", "Our DFT code, HSE06 single point with band energies (10 atoms, 4×4×4 k-mesh, bands at 1 k-point): 11 s on 16 vCPUs (AMD EPYC).", "Our DFT code, r²SCAN single point with band energies (10 atoms, 196 k-points, bands at 4 k-points): 7 s on 4 vCPUs (AMD EPYC).", "Our DFT code, r²SCAN DFPT Γ-point phonons, permittivity and Born charges with their ground state (10 atoms, 108 k-points, further k-points of its own for the field's response): 11 s on 16 vCPUs (AMD EPYC).", "pydefect, finite-size charge corrections, 18 runs: 2 to 4 s each on 4 vCPUs, summing to 48 s.", "Its runs, timed or not, include those on the perfect crystal, and any on an element, but not those behind its hull of competing phases."]}}